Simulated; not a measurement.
{"formula": "La3Sn2", "space_group": "P4/mbm", "property": "electric field gradients and quadrupole couplings", "method": {"name": "r²SCAN", "program": "dft", "known_error": "These runs use the DFT code's usual PAW data, as the ground state did."}, "notes": ["The gradients are for atoms at rest. Vzz is the tensor's principal value of largest size. A coupling is the size of eQVzz/h, for the isotope's tabulated quadrupole moment Q (Stone, IAEA, INDC(NDS)-0833, 2021). A site's number counts its element's sites in the structure's order.", "Spin–orbit coupling is left out, which can move the gradients at and beside Sn. In our tests it moved some heavy elements' by next to nothing, and Bi's in Bi₂Se₃ by over half.", "The gradients are those of the magnetic state, whose order, uneven filling of the orbitals or slight distortion can give a site a gradient or an asymmetry that the structure's symmetry forbids. Where it makes a site's atoms differ, the largest is given. An NQR line leaves out the hyperfine field of that order, which would split it.", "The remaining notes are on the crystal's structure and ground state.", "r²SCAN can give a metal moments that are too large, or that the real one lacks, and can choose the wrong order."], "caution": "Some of these results are doubtful; see the notes after them.", "structure": {"cell": {"a": 8.524, "c": 4.644}, "sites": [["La", "2a", 0, 0, 0], ["La", "4h", 0.1717, 0.6717, 0.5], ["Sn", "4g", 0.3755, 0.8755, 0]], "relaxed_in": "r²SCAN", "starting_structure": "a calculated one from the Alexandria database"}, "values": {"sites": {"La1": {"Vzz_1e21_V_per_m2": 12.5, "asymmetry": 0.16, "Vzz_axis": "along c", "isotope": "139La", "quadrupole_coupling_size_MHz": 62.2, "highest_NQR_line_MHz": 13.3}, "La2": {"Vzz_1e21_V_per_m2": 8.47, "asymmetry": 0.2, "Vzz_axis": "at right angles to c", "isotope": "139La", "quadrupole_coupling_size_MHz": 42.2, "highest_NQR_line_MHz": 9.01}, "Sn": {"Vzz_1e21_V_per_m2": 17.2, "asymmetry": 0.31}}}, "ground_state": {"method": "r²SCAN", "program": "dft", "energy_above_hull_meV_per_atom": 42, "magnetic_order": "ferromagnetic"}, "notes_on_the_results": {"notes": ["At Sn, a coarser mesh of k-points may change the gradient by up to a quarter, or by 0.04 × 10²¹ V/m² where it is small.", "The remaining notes are on the crystal's structure and ground state.", "In its magnetic order, a distortion strains the crystal by up to 0.4% and shifts atoms by up to 0.03 Å, which is averaged out in the structure that is given."]}, "run_times": {"this_property": ["r²SCAN single point with electric field gradients (10 atoms, 1,176 k-points, spin-polarised): 14 min on 16 vCPUs (Intel Xeon).", "r²SCAN single point with electric field gradients on a coarser k-mesh as a check (10 atoms, 576 k-points, spin-polarised): 2.3 min on 16 vCPUs (Intel Xeon).", "Together these used 4.4 vCPU-hours."]}}